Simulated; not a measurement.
{"formula": "Na2SrSn3O8", "space_group": "R3m", "property": "band gap", "method": {"name": "HSE06, without phonons or spin–orbit coupling, but for the values that name the coupling", "program": "dft", "known_error": "In our tests on 31 oxides and halides of Zn, Cd, Ga, In, Ge, Sn or Sb, HSE06's gap was nearly always narrower than the measured one, by 0.55 eV on average."}, "notes": ["HSE06's band edges were sought on its k-mesh, at points where the ground state's bands lie at or near their edges, and where its own levels pointed to a narrower gap. So a place that symmetry doesn't fix is usually taken from those bands, and is only rough.", "The change that spin–orbit coupling makes to the gap is from HSE06 made self-consistent with it.", "Coordinates of k are in the reciprocal axes of the conventional cell."], "structure": {"cell": {"a": 6.423, "c": 16.91}, "sites": [["Na", "3a", 0, 0, 0], ["Na", "3a", 0, 0, 0.3805], ["Sr", "3a", 0, 0, 0.6227], ["Sn", "9b", 0.1681, 0.8319, 0.832], ["O", "3a", 0, 0, 0.2352], ["O", "3a", 0, 0, 0.7659], ["O", "9b", 0.1498, 0.8502, 0.1024], ["O", "9b", 0.1877, 0.8123, 0.5628]], "relaxed_in": "r²SCAN", "starting_structure": "a calculated one from the Alexandria database"}, "values": {"band_gap_eV": 3.55, "gap_type": "indirect", "valence_top_at": "near k = (0.33, 0.32, 0.14)", "conduction_bottom_at": "Γ", "least_direct_gap_eV": 3.66, "least_direct_gap_at": "Γ", "band_gap_with_spin_orbit_eV": 3.55, "least_direct_gap_with_spin_orbit_eV": 3.66}, "ground_state": {"method": "r²SCAN", "program": "dft", "energy_above_hull_meV_per_atom": 80, "band_gap_eV": 2.46, "band_gap_with_spin_orbit_eV": 2.47, "magnetic_order": "none"}, "run_times": {"this_property": ["HSE06 single point with band energies, 2 runs (14 atoms, bands at 1 k-point): 14 s (25 k-points) and 32 s (4×4×4 k-mesh) on 16 vCPUs (Intel Xeon).", "HSE06+SOC single point with band energies (14 atoms, 25 k-points, bands at 1 k-point): 2.5 min on 16 vCPUs (Intel Xeon).", "Together these used 52 vCPU-minutes."]}}